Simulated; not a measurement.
{"formula": "MgAg2Ga5", "space_group": "Pbam", "property": "relaxed structure and formation energy", "method": {"name": "r²SCAN", "program": "dft", "known_error": "On alloys and other crystals with few anions or none in our tests, it missed measured formation enthalpies by 0.05 eV per atom and volumes by 1.5% on average. Its competing phases and elements may have used any of our builds. Put on one zero, their energies agreed within 0.13 meV per atom in nine of ten, but about one magnetic run in fifty ended in another state."}, "notes": ["A learned potential took the relaxation's first steps, and DFT finished it. No distortion of lower symmetry was looked for, except any that an order of spins or orbitals brings, so the crystal may be unstable against one.", "The hull is built from a list of measured and predicted phases of these elements, in the same method. Most of those were relaxed by a learned potential and then loosely by DFT, which in a few left the potential's cell as it was.", "In our tests the cohesive energies of 22 transition metals missed by 0.4 eV per atom on average, and a compound carries its elements' errors in proportion.", "The states at the Fermi level are averaged over about 0.1 eV.", "A label such as Ga1 counts that element's sites, in the structure's order.", "The formation energy is relative to hcp Mg, fcc Ag and α-Ga.", "Our list of phases has no other structure of this formula, so none was compared."], "structure": {"cell": {"a": 5.441, "b": 13.222, "c": 3.957}, "sites": [["Mg", "2a", 0, 0, 0], ["Ag", "4h", 0.2394, 0.1263, 0.5], ["Ga", "2c", 0, 0.5, 0], ["Ga", "4g", 0.0003, 0.2472, 0], ["Ga", "4h", 0.2357, 0.3738, 0.5]], "relaxed_in": "r²SCAN", "before_relaxation": {"source": "a calculated one from the Alexandria database", "space_group": "Pbam", "cell": {"a": 5.688, "b": 12.078, "c": 4.298}, "sites": [["Mg", "2a", 0, 0, 0], ["Ag", "4h", 0.2345, 0.1228, 0.5], ["Ga", "2c", 0, 0.5, 0], ["Ga", "4g", 0.0065, 0.2493, 0], ["Ga", "4h", 0.2335, 0.3756, 0.5]]}}, "values": {"formation_energy_eV_per_atom": 0.043, "energy_above_hull_meV_per_atom": 108, "cohesive_energy_eV_per_atom": 2.66, "band_gap_eV": 0.0, "states_at_fermi_level_per_eV_per_atom": 0.31, "unenhanced_sommerfeld_coefficient_mJ_per_K2_per_mol_of_atoms": 0.74, "density_g_per_cm3": 6.87, "volume_Å3_per_atom": 17.79, "magnetic_order": "none", "dimensions_of_bonding": 3, "is_polar": false, "nearest_neighbours_Å": {"Ag–Ga": 2.7, "Ga–Ga": 2.72, "Mg–Ga": 2.72}, "neighbours": {"Mg": "8 Ga (2 at 2.72, 4 at 2.96 and 2 at 3.27 Å) and 4 Ag at 2.90 Å [cuboctahedron]", "Ag": "10 Ga at 2.70 to 3.34 Å and 2 Mg at 2.90 Å [cuboctahedron]", "Ga1": "2 Mg at 2.72 Å, 4 Ga at 2.89 Å and 4 Ag at 2.95 Å", "Ga2": "6 Ga (2 at 2.72, 2 at 2.89 and 2 at 2.92 Å), 4 Ag (2 at 2.86 and 2 at 2.95 Å) and 1 Mg at 3.27 Å", "Ga3": "4 Ag (2 at 2.70 to 2.74 and 2 at 3.27 to 3.34 Å), 6 Ga (4 at 2.89 and 2 at 2.92 Å) and 2 Mg at 2.96 Å [cuboctahedron]"}, "shortest_distances_of_other_pairs_Å": {"Mg–Mg": 3.96, "Ag–Ag": 3.96}, "lowest_mixture_of_other_formulas": [{"formula": "Mg2Ga5", "space_group": "I4/mmm", "share_of_atoms": 0.438, "formation_energy_eV_per_atom": -0.137, "structure_is_from": "the Materials Project"}, {"formula": "Ag3Ga", "space_group": "R3", "share_of_atoms": 0.333, "formation_energy_eV_per_atom": -0.014, "structure_is_by_analogy": true}, {"formula": "Ga", "share_of_atoms": 0.229}], "energy_above_that_mixture_meV_per_atom": 108}, "notes_on_the_results": {"notes": ["No moments survive from a start with parallel spins."]}, "run_times": {"relaxation_and_ground_state": ["The learned potential PET-MAD, first guess at the structure, which DFT may not use (16 atoms): 13 s on 4 vCPUs (AMD EPYC).", "r²SCAN single point, 2 runs (16 atoms): 27 s (120 k-points, light settings) and 30 s (32 k-points, spin-polarised) on 4 vCPUs (Intel Xeon).", "r²SCAN single point, 2 runs (16 atoms): 11 s (120 k-points, spin-polarised, light settings) and 12 s (324 k-points) on 16 vCPUs.", "r²SCAN relaxation, 2 runs (16 atoms): 11 s (140 k-points, 5 steps) and 99 s (324 k-points, 13 steps) on 16 vCPUs.", "r²SCAN single point with band energies (16 atoms, 180 k-points, bands at 167 k-points): 53 s on 16 vCPUs (Intel Xeon).", "Together these used 54 vCPU-minutes."]}}